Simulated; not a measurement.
{"formula": "Ni0.875Cu0.125WO4", "space_group": "P2/c", "property": "random alloy", "of": {"alloy": "Ni1-xCuxWO4", "x": 0.125}, "method": {"name": "r²SCAN+U (U = 2.4 eV on Ni and 3 eV on W) on a special quasirandom cell of 96 atoms, at 0 K and without the entropy of mixing; the gap is HSE06's without spin–orbit coupling, from that cell's highest filled level to its lowest empty one", "program": "The DFT code, and icet 4.0 for the arrangement", "known_error": "In our tests on 44 magnetic insulators of 3d metals, HSE06 missed the measured gap, mostly an edge of absorption, by 0.7 eV on average, and was usually too wide."}, "notes": ["The gap is that of one small arrangement, whose outermost levels may lie on a few atoms, so it can differ in a larger cell.", "In our tests two codes' mixing energies differed by up to 1.3 meV per atom, which here would be 0.07 eV in the interaction parameter.", "r²SCAN+U can choose the wrong magnetic order for an end member, or give one to a crystal that really has none.", "The cell holds only 2 Cu atoms, so it is a rough stand-in for a random alloy.", "The distances are means over each shared site's 6 nearest atoms.", "The formation energy is relative to Ni's fitted energy, fcc Cu, W's fitted energy and O₂'s fitted energy.", "r²SCAN binds monovalent Cu in oxides too weakly against divalent Cu and the metal, by about 0.1 eV for each Cu atom in our test against measurement. So it makes Cu₂O unstable against CuO and Cu, though the real one is stable."], "structure": {"cell": {"a": 4.612, "b": 5.689, "c": 4.909, "beta": 90.34}, "sites": [[{"Ni": 0.875, "Cu": 0.125}, "2e", 0, 0.159, 0.25], ["W", "2f", 0.5, 0.6794, 0.25], ["O", "4g", 0.2417, 0.1239, 0.5945], ["O", "4g", 0.2811, 0.3921, 0.0672]], "relaxed_in": "r²SCAN+U", "starting_structure": "one between the relaxed NiWO4 and CuWO4, both begun in the structure of NiWO4, which is a measured one from the Crystallography Open Database"}, "values": {"band_gap_eV": 3.23, "mixing_energy_meV_per_atom": 3.3, "interaction_parameter_eV_per_shared_site": 0.183, "formation_energy_eV_per_atom": -1.911, "net_spin_moment_μB_per_atom": 0.0, "mean_sizes_of_spin_moments_in_atomic_spheres_μB": {"Ni": 1.7, "Cu": 0.71}, "density_g_per_cm3": 7.92, "volume_Å3_per_atom": 10.73, "volume_above_vegards_law_percent": -0.5, "mean_nearest_neighbour_distances_Å": {"Ni–O": 2.06, "Cu–O": 2.07}}, "ground_state": {"method": "r²SCAN+U", "program": "dft", "energy_above_hull_meV_per_atom": 3}, "notes_on_the_results": {"notes": ["The cell's spins were started in the antiferromagnetic order that was found for NiWO4. No other start was tried, so a lower state may exist, and a real alloy's spins may be disordered. The mixing energy is taken from each end member's own lowest state, which for CuWO4 is antiferromagnetic.", "The structure is the supercell's average, in NiWO4's symmetry, and the atoms lie up to 0.08 Å from its sites. A learned potential took the relaxation's first steps, and DFT finished it."]}, "run_times": {"this_property": ["r²SCAN+U single point, 15 runs: from 8 s (12 atoms, 72 k-points, light settings) to 84 s (24 atoms, 150 k-points, spin-polarised) on 4 vCPUs, summing to 5.2 min.", "r²SCAN+U single point, 6 runs (24 atoms, spin-polarised, light settings): from 7 s (36 k-points) to 10 s (45 k-points) on 16 vCPUs (AMD EPYC), summing to 53 s.", "r²SCAN+U relaxation (12 atoms, 72 k-points, spin-polarised, 7 steps): 41 s on 4 vCPUs (Intel Xeon Platinum 8488C).", "r²SCAN+U single point with band energies, 3 runs (24 atoms, spin-polarised): from 61 s (150 k-points, bands at 26 k-points) to 69 s (24 k-points, bands at 15 k-points) on 4 vCPUs, summing to 3.3 min.", "r²SCAN+U+SOC single point with band energies (24 atoms, 24 k-points, bands at 15 k-points): 99 s on 16 vCPUs (AMD EPYC).", "The learned potential PET-MAD, first guess at the structure, which DFT may not use (12 atoms): 11 s on 4 vCPUs (AMD EPYC).", "r²SCAN+U single point, 8 runs (12 atoms): from 10 s (144 k-points, light settings) to 21 s (144 k-points, spin-polarised, light settings) on 4 vCPUs (AMD EPYC), summing to 2.0 min.", "r²SCAN+U single point, 20 runs (spin-polarised): from 11 s (24 atoms, 80 k-points, light settings) to 8.8 min (96 atoms, 4×4×4 k-mesh) on 16 vCPUs (AMD EPYC), summing to 14 min.", "r²SCAN+U relaxation, 5 runs (spin-polarised): from 16 s (12 atoms, 144 k-points, 7 steps) to 3.6 min (96 atoms, 12 k-points, 8 steps) on 16 vCPUs (AMD EPYC), summing to 6.3 min.", "r²SCAN+U single point with band energies, 5 runs (spin-polarised): from 26 s (24 atoms, 144 k-points, bands at 15 k-points) to 20 min (96 atoms, 4×4×4 k-mesh, bands at 119 k-points) on 16 vCPUs (AMD EPYC), summing to 35 min.", "The learned potential PET-OMat, relaxations of the shaken end members, with the choice of their supercell (96 atoms): 56 s on 4 vCPUs (AMD EPYC).", "icet and the learned potential PET-OMat, search for a special quasirandom structure, and its relaxation to start DFT from (96 atoms): 71 s on 4 vCPUs (AMD EPYC).", "HSE06 single point with band energies (96 atoms, 8 k-points, bands at 2 k-points, spin-polarised): 6.3 min on 32 vCPUs (AMD EPYC).", "Together these used 20 vCPU-hours.", "Of these, the runs added for a random alloy's supercell (methods run: r²SCAN+U, a learned potential, HSE06) used 19 vCPU-hours.", "A calculation may also rest on runs that weren't added for it.", "Its runs, timed or not, include those on its pure end members."]}}